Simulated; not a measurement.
{"formula": "Cs3UNp2Se6", "space_group": "C2/m", "property": "electric field gradients and quadrupole couplings", "method": {"name": "r²SCAN+rVV10", "program": "dft", "known_error": "In our tests on 74 crystals, none a known magnet or with a U, 83 quadrupole couplings lay typically 10% from the measured ones, but small ones can be far off, and in four salts with nearly degenerate d orbitals Fe's Mössbauer splittings were mostly 1.6 to 3 times too large."}, "notes": ["The gradients are for atoms at rest. Vzz is the tensor's principal value of largest size. A coupling is the size of eQVzz/h, for the isotope's tabulated quadrupole moment Q (Stone, IAEA, INDC(NDS)-0833, 2021). A site's number counts its element's sites in the structure's order.", "Spin–orbit coupling is left out, which can move the gradients at and beside U and Np. In our tests it moved some heavy elements' by next to nothing, and Bi's in Bi₂Se₃ by over half.", "The remaining notes are on the crystal's structure and ground state.", "A partly filled 5f shell has several states in r²SCAN, and a calculation can end in one that is up to 0.1 eV per atom above the lowest, with another gap and another ranking of the magnetic orders.", "The ground state's moments on uranium and neptunium are the spins alone, without the orbital moments that spin–orbit coupling brings. The real moments on uranium and neptunium, and their order, may be quite different, or they may vanish.", "r²SCAN puts the filled 5f levels of uranium and neptunium too high and the empty ones too low, so the real gap may be much wider than r²SCAN's.", "With spin–orbit coupling a gap in r²SCAN+rVV10 is usually too narrow, so it needn't be nearer the real one than the gap without.", "r²SCAN+rVV10 can choose the wrong magnetic order, or give one to a crystal that really has none."], "caution": "The crystal's structure or ground state is in some doubt; see the notes after the results.", "structure": {"cell": {"a": 7.525, "b": 13.04, "c": 8.707, "beta": 106.86}, "sites": [["Cs", "2a", 0, 0, 0], ["Cs", "4g", 0, 0.3331, 0], ["U", "2d", 0, 0.5, 0.5], ["Np", "4h", 0, 0.1665, 0.5], ["Se", "4i", 0.2296, 0, 0.6908], ["Se", "8j", 0.2306, 0.3334, 0.6906]], "relaxed_in": "r²SCAN+rVV10", "starting_structure": "a calculated one from the Alexandria database"}, "values": {"sites": {"Cs1": {"Vzz_1e21_V_per_m2": -13.0, "asymmetry": 0.02, "Vzz_axis": "at 44° to its shortest bond (to Se)", "isotope": "133Cs", "quadrupole_coupling_size_MHz": 1.08, "highest_NQR_line_MHz": 0.232}, "Cs2": {"Vzz_1e21_V_per_m2": -12.9, "asymmetry": 0.02, "Vzz_axis": "at 44° to its shortest bond (to Se)", "isotope": "133Cs", "quadrupole_coupling_size_MHz": 1.07, "highest_NQR_line_MHz": 0.23}, "U": {"Vzz_1e21_V_per_m2": null}, "Np": {"Vzz_1e21_V_per_m2": null}, "Se1": {"Vzz_1e21_V_per_m2": 0.51, "asymmetry": 0.64}, "Se2": {"Vzz_1e21_V_per_m2": 0.51, "asymmetry": 0.48}}}, "ground_state": {"method": "r²SCAN+rVV10", "program": "dft", "energy_above_hull_meV_per_atom": 0, "magnetic_order": "ferromagnetic", "kind_of_order_is_decided_in_this_method": false}, "notes_on_the_results": {"notes": ["In 10²¹ V/m², Vzz comes out as +9.46 (asymmetry 0.11) at U and +10.5 (asymmetry 0.24) at Np. That isn't given as a value, since the f shell may be partly filled, and this calculation can't be relied on for which of its orbitals are filled.", "The gradients are those of the magnetic state, whose order, uneven filling of the orbitals or slight distortion can give a site a gradient or an asymmetry that the structure's symmetry forbids. Where it makes a site's atoms differ, the largest is given. Vzz runs from −0.47 to +0.51 at Se2. An NQR line leaves out the hyperfine field of that order, which would split it.", "The remaining notes are on the crystal's structure and ground state.", "The magnetic order is undecided, since an order that lay near or below parallel spins in rougher runs has no final run on this structure.", "Relaxing the crystal in its magnetic order failed or led to another order, so its structure is not its own minimum."]}, "run_times": {"this_property": ["r²SCAN+rVV10 single point with electric field gradients, with its SCF unconverged, 2 runs (24 atoms, 60 k-points, spin-polarised): 11 to 20 min each on 16 vCPUs.", "r²SCAN+rVV10 single point with electric field gradients (24 atoms, 60 k-points, spin-polarised): 43 min on 32 vCPUs (Intel Xeon).", "Together these used 31 vCPU-hours."]}}